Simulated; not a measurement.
{"material": "amorphous SiO₂/largely crystalline HfO₂ with an oxide layer of 75% Tl and 25% Al", "family": "dipole layers between amorphous silica and largely crystalline hafnia", "design": {"dopant": "Al", "codopant": "Tl", "share": 75}, "added_cations_1e14_per_cm2": {"Al": 1.81, "Tl": 5.44}, "method": "Learned potentials made this structure. NEP89 quenched the two films, and PET-MAD relaxed them, and then, with every mass set to 25 u, melted the middle of the stack at 5000 K, held it at 3200 K for 4.5 ps, cooled it to 1400 K in 9 ps and then to 100 K, and relaxed it. r²SCAN at 500 eV (PAW, Γ point, dipole correction) then relaxed it for up to 12 steps, towards 0.12 eV/Å. Atoms tagged 0 stayed where the potentials put them, and those tagged 2 moved as one body. The undoped stacks' and crystalline oxides' values were calculated beforehand in the DFT code, with the same PAW files. A threshold shift is the vacuum step of a blank, which is the same stack with a layer of HfO₂, less this stack's.", "check_against_measurements": "This method missed its check: for six elements, differences between mean shifts were 0.32 V off, where 0.25 was allowed and predicting no change gives 0.44. That supports a large change's direction, and not its size. The other quantities are unchecked. Measured with Al alone, in other stacks: +40 mV for each 10¹⁴/cm² (Suarez-Segovia et al., IEEE Electron Device Letters), and +0.12 V for 0.56 nm of its oxide (Zheng et al., IEEE Transactions on Electron Devices, 2022). No measured shift was compared for Tl.", "limits": "There is no silicon channel, gate metal or fixed charge, and the layer was put at the interface by hand. The potentials have no explicit long-range electrostatics. PET-MAD's energies favour large dipoles more than r²SCAN's do, so it probably exaggerates differences between layers. The slab's free faces can set its gap. The melt's height is fixed by an assumed volume for each oxide, which the added thickness mostly repeats.", "note": "This is one small glass. Its step scatters from glass to glass by 0.6 to 1.2 V, depending on the layer, so only the mean of many is a prediction. A state's shares are as the DFT code divides it among the atoms, and another division would give other shares.", "zero_of_the_shifts": "The blank only adds HfO₂ to HfO₂, which should shift nothing, yet its vacuum step lies 0.26 ± 0.05 V from that of the stack with no layer, for an unknown cause. So the zero of these shifts is unsure by about that much, and those from the blank were mostly more negative than the measured ones.", "threshold_shift_of_all_cells_V": {"mean": -1.077, "standard_error": 0.091, "cells": 123, "mean_from_the_stack_with_no_layer": -0.815}, "r2SCAN": {"vacuum_step_hafnia_less_silica_eV": -0.508, "slab_gap_eV": 3.314, "highest_filled_state_shares": {"O": 0.66, "Si": 0.0, "Hf": 0.03, "Tl": 0.3, "Al": 0.0}, "lowest_empty_state_shares": {"O": 0.3, "Si": 0.0, "Hf": 0.14, "Tl": 0.56, "Al": 0.0}, "threshold_shift_V": -1.321, "largest_force_left_eV_per_angstrom": 0.058, "dopants": {"Al": {"effective_coordination_number": 4.92, "oxygen_bond_angstrom": 1.882, "share_of_its_oxygens_on_Si": 0.0, "share_of_its_oxygens_on_Hf": 1.0}, "Tl": {"effective_coordination_number": 2.84, "oxygen_bond_angstrom": 2.619, "share_of_its_oxygens_on_Si": 0.38, "share_of_its_oxygens_on_Hf": 0.75}}, "Si_O_Si_bridges": 46, "oxygens_on_one_Si": 4, "O_O_bonds": 0}, "structure_from_the_learned_potentials": {"cell_angstrom": [10.5, 10.5, 29.0], "elements": "O O Si O O Si O O O O Si Si O Si O O Si Si Si O Si O O O Si Si O O O O Si Si O O O O Si O O O O O Si O Si Si O Si O O O O Si O O O O O O O O Si O Si Si Si O O Si O O O O O Hf O O O O O O Hf Hf Hf Hf O Hf Hf O O O O O O O Hf O Hf O O O O O O Hf O Hf Hf O O Hf O Hf O O O O O Hf Hf Hf O O Hf O O O Hf O O O Hf Hf O O Hf O O O O Hf Hf O O O Tl Al Al O Tl O O Tl Tl O Tl O Tl", "tags": "10011100110111100111001010010100011010000001010000110001011001111111010121122121211112211111222221211221122211222122111111112222111221221211222211111111111111", "positions_angstrom": [[10.485, 5.719, 10.82], [4.109, 6.675, 7.44], [1.584, 4.051, 7.964], [0.17, 8.761, 10.352], [7.796, 6.325, 10.755], [1.596, 5.674, 10.612], [2.352, 7.379, 5.687], [8.678, 5.124, 7.581], [4.089, 3.767, 11.279], [8.63, 3.266, 9.612], [1.629, 8.667, 6.408], [9.144, 6.047, 11.731], [1.203, 8.988, 12.778], [1.589, 8.52, 9.61], [6.538, 9.873, 12.253], [1.655, 8.47, 8.034], [7.398, 9.168, 8.497], [2.343, 9.996, 13.442], [7.86, 10.385, 11.411], [4.26, 4.679, 13.827], [3.836, 0.393, 6.266], [2.869, 3.189, 7.496], [2.674, 9.697, 14.998], [0.127, 3.354, 7.8], [4.023, 5.025, 12.283], [7.943, 5.652, 6.217], [7.91, 9.407, 5.397], [2.169, 7.101, 10.094], [6.96, 10.434, 7.577], [2.446, 9.849, 9.882], [5.672, 6.67, 7.86], [6.789, 10.482, 5.956], [5.194, 10.15, 5.716], [3.331, 1.707, 10.081], [3.758, 9.74, 12.616], [5.534, 3.272, 6.622], [10.322, 8.826, 11.94], [0.074, 8.82, 5.92], [6.182, 8.06, 8.556], [6.534, 6.389, 6.529], [7.602, 4.289, 5.344], [2.514, 9.981, 6.014], [3.943, 3.288, 6.266], [4.922, 10.136, 10.23], [9.007, 8.393, 6.123], [5.031, 10.371, 11.851], [3.984, 0.674, 7.871], [2.973, 6.073, 6.434], [8.116, 2.613, 7.247], [3.692, 1.853, 5.512], [6.785, 4.066, 11.179], [1.803, 4.455, 9.549], [9.042, 3.619, 8.095], [3.614, 4.779, 5.612], [7.008, 1.477, 5.311], [5.148, 6.019, 11.505], [8.846, 6.849, 5.57], [2.45, 5.476, 12.0], [8.984, 4.928, 12.838], [8.65, 8.45, 7.721], [5.913, 5.393, 8.828], [3.66, 0.28, 9.402], [7.866, 1.514, 11.32], [7.318, 2.746, 10.422], [4.61, 2.374, 10.8], [6.381, 5.514, 10.52], [9.519, 7.505, 12.406], [5.893, 2.294, 9.752], [7.038, 2.917, 6.081], [7.836, 9.696, 9.951], [1.665, 5.462, 7.186], [5.015, 1.479, 12.106], [0.49, 6.029, 23.682], [1.56, 2.48, 19.621], [2.558, 4.287, 19.515], [8.13, 7.77, 21.673], [5.41, 0.775, 21.868], [9.247, 10.037, 12.178], [8.174, 2.519, 23.628], [4.058, 9.449, 20.05], [0.485, 2.529, 23.687], [5.376, 9.408, 18.29], [2.631, 7.807, 19.554], [10.476, 6.025, 18.532], [5.073, 6.01, 18.153], [0.483, 9.532, 23.689], [6.882, 4.27, 23.255], [8.056, 8.036, 19.595], [0.034, 2.268, 16.155], [1.199, 7.639, 18.028], [6.39, 7.441, 18.726], [6.156, 9.533, 16.509], [8.13, 4.268, 21.67], [8.174, 9.516, 23.634], [5.409, 4.275, 21.865], [1.632, 7.78, 23.26], [0.16, 0.777, 21.871], [2.83, 0.804, 19.491], [2.88, 7.786, 21.673], [4.109, 2.674, 19.924], [0.174, 9.728, 16.171], [8.13, 0.767, 21.675], [5.409, 7.778, 21.867], [9.317, 2.473, 20.057], [4.225, 3.922, 15.862], [0.158, 7.78, 21.873], [4.294, 2.526, 22.154], [6.881, 7.771, 23.258], [3.936, 7.855, 17.949], [3.618, 4.498, 17.772], [1.63, 0.78, 23.263], [8.179, 6.014, 23.628], [9.545, 2.524, 22.157], [9.319, 0.763, 18.221], [5.733, 2.523, 23.682], [2.926, 9.531, 23.633], [5.56, 2.806, 16.762], [1.063, 4.403, 18.043], [7.917, 3.966, 19.579], [1.521, 1.05, 15.699], [0.018, 2.546, 18.143], [1.56, 0.783, 17.783], [9.243, 7.832, 17.996], [0.117, 9.61, 18.173], [2.881, 4.278, 21.669], [2.931, 6.03, 23.623], [2.928, 2.533, 23.631], [9.547, 6.024, 22.156], [9.396, 9.556, 20.065], [7.027, 9.856, 19.389], [3.946, 6.035, 19.971], [9.543, 9.527, 22.16], [6.879, 0.77, 23.26], [6.986, 2.092, 19.252], [5.737, 6.024, 23.679], [4.298, 6.027, 22.151], [9.005, 6.036, 19.987], [0.159, 4.275, 21.871], [1.38, 6.032, 19.963], [1.596, 9.603, 19.631], [1.635, 4.278, 23.258], [4.293, 9.527, 22.158], [5.732, 9.523, 23.686], [2.88, 0.784, 21.676], [2.862, 2.51, 15.678], [7.965, 4.507, 14.946], [8.203, 0.77, 19.703], [5.375, 2.49, 18.562], [4.515, 0.802, 18.297], [0.391, 2.821, 12.292], [1.64, 0.951, 13.55], [6.127, 4.444, 18.896], [5.34, 7.92, 14.813], [1.98, 7.475, 15.642], [9.111, 4.24, 18.03], [8.785, 8.474, 15.435], [5.27, 5.752, 16.213], [7.279, 1.096, 15.936]]}, "structure_after_r2SCAN": {"cell_angstrom": [10.5, 10.5, 29.0], "elements": "O O Si O O Si O O O O Si Si O Si O O Si Si Si O Si O O O Si Si O O O O Si Si O O O O Si O O O O O Si O Si Si O Si O O O O Si O O O O O O O O Si O Si Si Si O O Si O O O O O Hf O O O O O O Hf Hf Hf Hf O Hf Hf O O O O O O O Hf O Hf O O O O O O Hf O Hf Hf O O Hf O Hf O O O O O Hf Hf Hf O O Hf O O O Hf O O O Hf Hf O O Hf O O O O Hf Hf O O O Tl Al Al O Tl O O Tl Tl O Tl O Tl", "tags": "10011100110111100111001010010100011010000001010000110001011001111111010121122121211112211111222221211221122211222122111111112222111221221211222211111111111111", "positions_angstrom": [[10.448, 5.745, 10.796], [4.109, 6.675, 7.44], [1.584, 4.051, 7.964], [0.156, 8.843, 10.284], [7.791, 6.394, 10.689], [1.551, 5.691, 10.582], [2.352, 7.379, 5.687], [8.678, 5.124, 7.581], [4.121, 3.906, 11.032], [8.636, 3.313, 9.613], [1.629, 8.667, 6.408], [9.112, 6.137, 11.693], [1.225, 9.045, 12.674], [1.59, 8.549, 9.604], [6.549, 9.98, 12.246], [1.655, 8.47, 8.034], [7.398, 9.168, 8.497], [2.332, 10.116, 13.299], [7.865, 10.453, 11.38], [4.332, 4.709, 13.605], [3.836, 0.393, 6.266], [2.869, 3.189, 7.496], [2.62, 9.884, 14.867], [0.127, 3.354, 7.8], [4.024, 5.104, 12.104], [7.943, 5.652, 6.217], [7.91, 9.407, 5.397], [2.13, 7.118, 10.082], [6.96, 10.434, 7.577], [2.491, 9.842, 9.883], [5.672, 6.67, 7.86], [6.789, 10.482, 5.956], [5.194, 10.15, 5.716], [3.325, 1.741, 10.038], [3.774, 9.844, 12.534], [5.534, 3.272, 6.622], [10.324, 8.913, 11.873], [0.074, 8.82, 5.92], [6.182, 8.06, 8.556], [6.534, 6.389, 6.529], [7.602, 4.289, 5.344], [2.514, 9.981, 6.014], [3.943, 3.288, 6.266], [4.975, 10.222, 10.2], [9.007, 8.393, 6.123], [5.054, 10.492, 11.815], [3.984, 0.674, 7.871], [2.973, 6.073, 6.434], [8.116, 2.613, 7.247], [3.692, 1.853, 5.512], [6.787, 4.128, 11.167], [1.77, 4.468, 9.535], [9.042, 3.619, 8.095], [3.614, 4.779, 5.612], [7.008, 1.477, 5.311], [5.144, 6.137, 11.404], [8.846, 6.849, 5.57], [2.43, 5.493, 11.945], [8.906, 5.071, 12.835], [8.65, 8.45, 7.721], [5.913, 5.393, 8.828], [3.672, 0.302, 9.401], [7.847, 1.576, 11.287], [7.303, 2.812, 10.398], [4.605, 2.461, 10.694], [6.387, 5.567, 10.484], [9.505, 7.603, 12.324], [5.911, 2.368, 9.672], [7.038, 2.917, 6.081], [7.836, 9.715, 9.944], [1.665, 5.462, 7.186], [5.021, 1.609, 12.03], [0.415, 6.328, 23.292], [1.502, 2.767, 19.236], [2.48, 4.576, 19.148], [8.056, 8.069, 21.283], [5.335, 1.074, 21.478], [9.263, 10.131, 12.131], [8.1, 2.817, 23.238], [3.986, 9.722, 19.653], [0.41, 2.828, 23.297], [5.309, 9.684, 17.895], [2.567, 8.101, 19.167], [10.413, 6.319, 18.158], [5.018, 6.281, 17.806], [0.408, 9.83, 23.298], [6.808, 4.568, 22.865], [7.974, 8.326, 19.22], [-0.024, 2.57, 15.765], [1.129, 7.934, 17.632], [6.321, 7.726, 18.347], [6.14, 9.791, 16.135], [8.056, 4.566, 21.28], [8.1, 9.814, 23.244], [5.335, 4.573, 21.475], [1.558, 8.079, 22.869], [0.085, 1.076, 21.481], [2.763, 1.082, 19.113], [2.805, 8.085, 21.282], [4.045, 2.96, 19.545], [0.022, 10.054, 15.807], [8.055, 1.065, 21.285], [5.335, 8.077, 21.477], [9.267, 2.783, 19.662], [4.18, 4.094, 15.581], [0.083, 8.078, 21.482], [4.22, 2.824, 21.764], [6.806, 8.069, 22.868], [3.87, 8.119, 17.544], [3.551, 4.776, 17.421], [1.556, 1.078, 22.872], [8.105, 6.313, 23.238], [9.471, 2.823, 21.767], [9.214, 1.065, 17.832], [5.659, 2.822, 23.292], [2.851, 9.83, 23.243], [5.561, 3.02, 16.437], [0.992, 4.697, 17.674], [7.861, 4.262, 19.205], [1.425, 1.282, 15.374], [-0.042, 2.832, 17.77], [1.456, 1.057, 17.44], [9.164, 8.122, 17.624], [0.029, 9.9, 17.801], [2.806, 4.576, 21.279], [2.856, 6.328, 23.233], [2.853, 2.832, 23.241], [9.473, 6.322, 21.766], [9.311, 9.864, 19.67], [6.947, 10.14, 19.003], [3.873, 6.326, 19.593], [9.469, 9.825, 21.77], [6.804, 1.068, 22.87], [6.929, 2.38, 18.93], [5.662, 6.322, 23.289], [4.223, 6.325, 21.761], [8.939, 6.324, 19.599], [0.085, 4.573, 21.481], [1.301, 6.336, 19.584], [1.523, 9.882, 19.256], [1.56, 4.576, 22.867], [4.218, 9.826, 21.768], [5.658, 9.822, 23.296], [2.806, 1.082, 21.286], [2.808, 2.705, 15.408], [7.84, 4.805, 15.073], [8.125, 1.046, 19.327], [5.335, 2.747, 18.23], [4.457, 1.076, 17.936], [0.002, 3.058, 12.447], [1.63, 1.063, 13.271], [6.063, 4.71, 18.542], [5.356, 8.051, 14.495], [2.058, 7.585, 15.375], [9.035, 4.534, 17.631], [8.675, 8.678, 15.142], [5.285, 5.945, 15.888], [7.307, 1.326, 15.539]]}, "run_times": ["melt and quench of 2 cells with the learned potential PET-MAD, 64 runs (158 atoms): 2,006 to 5,754 s each on 4 vCPUs (AMD EPYC, Intel Xeon).", "r²SCAN relaxation, 123 runs (158 atoms): 98 to 1,261 s each on 16 vCPUs (AMD EPYC, Intel Xeon).", "HSE06 single point, 4 runs (158 atoms): 378 to 661 s each on 16 vCPUs (AMD EPYC, Intel Xeon)."]}